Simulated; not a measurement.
{"formula": "Au3NbTe4", "space_group": "P-43m", "property": "point defect", "of": {"defect": "Nb vacancy"}, "method": {"name": "HSE06 supercell at one k-point, with the atoms held where r²SCAN+rVV10 left them after a search in PBEsol, and corrected for its size", "program": "VASP 6.6.1, with our DFT code for the band gap and the permittivities, and pydefect 0.10.1 for the correction"}, "notes": ["Charges from +3 to −5 were calculated, in a supercell of 48 atoms whose images lie 10.8 Å apart. There, at one mean-value k-point, away from Γ, VASP relaxed 48 defect structures with PBEsol, and then, with r²SCAN+rVV10, the best at each charge that the defect held. A relaxation stops, often at its first step in the second functional, once it is predicted to gain under 4 meV more in the first or 8 meV in the second, and that gain is counted. One that runs out of steps may have up to 50 meV left. The size correction (after Kumagai and Oba) uses a static permittivity of 11.1.", "The remaining notes are on the crystal's structure and ground state.", "Without spin–orbit coupling, a narrow gap in r²SCAN+rVV10 of a compound of Sb, Te, Hg or Tl can be too wide as well as too narrow."], "caution": "Some of these results are doubtful; see the notes after them.", "structure": {"cell": {"a": 6.209}, "sites": [["Au", "3c", 0, 0.5, 0.5], ["Nb", "1b", 0.5, 0.5, 0.5], ["Te", "4e", 0.2462, 0.2462, 0.2462]], "relaxed_in": "r²SCAN+rVV10", "starting_structure": "a calculated one from the Alexandria database"}, "values": {"host_band_gap_eV": 1.57, "stable_charges": [1, 0, -3, -5], "further_charges_may_be_stable": true, "transition_levels": [{"charges": "+1/0", "above_valence_band_eV": 0.21, "below_conduction_band_eV": 1.36}, {"charges": "0/-3", "above_valence_band_eV": 0.78, "below_conduction_band_eV": 0.8}, {"charges": "-3/-5", "above_valence_band_eV": 1.1, "below_conduction_band_eV": 0.48}]}, "ground_state": {"method": "r²SCAN+rVV10", "program": "our DFT code", "energy_above_hull_meV_per_atom": 1, "magnetic_order": "none"}, "notes_on_the_results": {"notes": ["VASP then ran HSE06 on eight of the defect's structures and on the perfect cell, with the atoms held. Those are the states that were stable in r²SCAN or might become so, and the hybrid hasn't tested any other charge. The valence-band top is the perfect cell's highest level, moved by r²SCAN's step from its k-point to the true top, and the gap of 1.6 eV is HSE06's by our DFT code. These values leave out spin–orbit coupling, which narrows the ground state's gap by 0.09 eV.", "As the Fermi level rises through the gap, the defect's charge goes from +1 to 0, then −3, then −5. (+1/0) lies 0.21 eV above the valence-band top and 1.36 eV below the conduction-band bottom. (0/−3) lies 0.78 eV above the valence-band top and 0.80 eV below the conduction-band bottom. It takes more than one electron at once (negative U), and there the charge −1 lies 0.29 eV higher and −2 lies 0.05 eV higher. (−3/−5) lies 1.10 eV above the valence-band top and 0.48 eV below the conduction-band bottom. It takes more than one electron at once, but there the charge −4 lies 0.02 eV higher, so near that a negative U isn't shown.", "Counting from the valence-band top, the study from r²SCAN+rVV10's energies, in the same gap, has (+1/−1) at 0.30 eV; (−1/−2) at 0.57 eV; (−2/−3) at 0.77 eV; (−3/−4) at 1.18 eV; (−4/−5) at 1.20 eV.", "At a charge of −5, its 4 nearest Te (at first 2.73 Å away) move about 0.45 Å outwards, and its 6 nearest Au (at first 3.10 Å away) move by 0.1 to 0.9 Å inwards. At a charge of −3, one Au atom nearby moves 1.9 Å towards the site, and then has 2 Te at 2.65 Å and 3 Au at 2.77 to 3.18 Å, while one other Au atom moves 1.5 Å towards the site. At a charge of 0, with one unpaired electron and 58% of the atoms' spin on three Te, one Te atom nearby moves 2.1 Å towards the site, and then has 3 Au at 2.68 to 2.77 Å and 1 Te at 2.79 Å. At a charge of +1, one Te atom nearby moves 2.9 Å, into the empty site, and then has 3 Au at 2.68 Å and 2 Te at 3.25 Å.", "At a charge of −3 or above, the vacancy's holes can bond the anions around it in many ways. So further starting structures brought those anions together, or moved one towards the empty site. The most promising new structures, if any, were also relaxed in r²SCAN+rVV10, and count where it finds them clearly lower. A still lower one isn't ruled out. At a charge of −5 the correction for the cell's size is 3.4 eV. It takes the charge as a point, and hasn't been tested here at so high a charge, so what rests on that state is less sure than usual.", "At a charge of +1 it has in effect become Te on Nb's site beside a vacancy of Te. No barrier to that change was calculated, so a plain vacancy may persist, with other levels. Only the nearest neighbours are listed, so longer bonds may be left out.", "In r²SCAN another spin lay about as low at a charge of −3. The hybrid wasn't run with that spin, so such a charge may be more stable than it seems here."], "on_the_method": {"known_error": "This sort of defect wasn't checked systematically, but donors' levels deeper than 0.1 eV were 0.3 eV from measured ones on average, and anion vacancies' 0.5 eV."}}, "run_times": {"this_property": ["Our DFT code, r²SCAN single point, 2 runs (8 atoms): 8 s (54 k-points) and 11 s (256 k-points) on 4 vCPUs (AMD EPYC).", "Our DFT code, r²SCAN single point with band energies, 2 runs (8 atoms, 54 k-points): 11 s (bands at 14 k-points) and 13 s (bands at 19 k-points) on 4 vCPUs (AMD EPYC).", "Our DFT code, HSE06 single point with band energies (8 atoms, 54 k-points, bands at 4 k-points): 65 s on 16 vCPUs (AMD EPYC).", "Our DFT code, r²SCAN single point with band energies (8 atoms, 5×5×5 k-mesh, bands at 4 k-points): 12 s on 4 vCPUs (AMD EPYC).", "Our DFT code, r²SCAN DFPT Γ-point phonons, permittivity and Born charges with their ground state (8 atoms, 5×5×5 k-mesh, further k-points of its own for the field's response): 48 s on 16 vCPUs (AMD EPYC).", "pydefect, finite-size charge corrections, 66 runs: 1 to 3 s each on 4 vCPUs, summing to 2.6 min.", "Its runs, timed or not, include those on the perfect crystal, and the semilocal search for the defect's structures."]}}